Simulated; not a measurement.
{"formula": "TlSrUCl6", "space_group": "P-31c", "property": "electric field gradients and quadrupole couplings", "method": {"name": "r²SCAN+U (U = 1 eV on uranium)", "program": "dft", "known_error": "In our tests on 74 crystals, none a known magnet or with a U, 83 quadrupole couplings lay typically 10% from the measured ones, but small ones can be far off, and in four salts with nearly degenerate d orbitals Fe's Mössbauer splittings were mostly 1.6 to 3 times too large."}, "notes": ["The gradients are for atoms at rest. Vzz is the tensor's principal value of largest size. A coupling is the size of eQVzz/h, for the isotope's tabulated quadrupole moment Q (Stone, IAEA, INDC(NDS)-0833, 2021).", "Spin–orbit coupling is left out, which can move the gradients at and beside Tl and U. In our tests it moved some heavy elements' by next to nothing, and Bi's in Bi₂Se₃ by over half.", "We haven't compared a gradient at Tl with measurement, so the known error doesn't cover it.", "The gradients are those of the magnetic state, whose order, uneven filling of the orbitals or slight distortion can give a site a gradient or an asymmetry that the structure's symmetry forbids. Where it makes a site's atoms differ, the largest is given. An NQR line leaves out the hyperfine field of that order, which would split it.", "The remaining notes are on the crystal's structure and ground state.", "The ground state's moments on uranium are the spins alone, without the orbital moments that spin–orbit coupling brings. The real moments on uranium, and their order, may be quite different, or they may vanish.", "In our tests on UO₂, CeO₂ and CeF₃, the gap in r²SCAN+U was about 1 to 3 eV too narrow (against the measured gaps in Chen and Kaltsoyannis, J. Phys. Chem. C 126, 11426, 2022; Lukens et al., Chemical Science, 2023; and Itoh et al., Journal of Luminescence, 2009).", "With spin–orbit coupling a gap in r²SCAN+U is usually too narrow, so it needn't be nearer the real one than the gap without.", "r²SCAN+U can choose the wrong magnetic order, or give one to a crystal that really has none."], "caution": "The crystal's structure or ground state is in some doubt; see the notes after the results.", "values": {"sites": {"Tl": {"Vzz_1e21_V_per_m2": 1.78, "asymmetry": 0.0}, "Sr": {"Vzz_1e21_V_per_m2": 2.05, "asymmetry": 0.0, "isotope": "87Sr", "quadrupole_coupling_size_MHz": 15.1, "highest_NQR_line_MHz": 2.52}, "U": {"Vzz_1e21_V_per_m2": null}, "Cl": {"Vzz_1e21_V_per_m2": -3.34, "asymmetry": 0.58, "Vzz_axis": "at 82° to its shortest bond (to U)", "isotope": "35Cl", "quadrupole_coupling_size_MHz": 6.6, "highest_NQR_line_MHz": 3.48}}}, "structure": {"cell": {"a": 7.501, "c": 13.031}, "sites": [["Tl", "2b", 0, 0, 0], ["Sr", "2c", "1/3", "2/3", 0.25], ["U", "2d", "2/3", "1/3", 0.25], ["Cl", "12i", 0.0122, 0.3715, 0.6323]], "relaxed_in": "r²SCAN+U (U = 1 eV on uranium)", "starting_structure": "a calculated one from the Alexandria database"}, "ground_state": {"method": "r²SCAN+U", "program": "dft", "energy_above_hull_meV_per_atom": 63, "magnetic_order": "ferromagnetic", "kind_of_order_is_decided_in_this_method": false}, "notes_on_the_results": {"notes": ["In 10²¹ V/m², Vzz comes out as +6.82 (asymmetry 0.00) at U. That isn't given as a value, since the f shell may be partly filled, and this calculation can't be relied on for which of its orbitals are filled.", "By Löwdin's projections, Cl's p orbital along the axis of Vzz holds 1.87 electrons, and the two across it 1.79 each on average. These counts move charge from anions to cations, so they compare only between sites with like neighbours, and to about 0.03 electron. In our tests an imbalance of under 0.2 electron followed the gradient poorly.", "The remaining notes are on the crystal's structure and ground state.", "The magnetic order is undecided, since the lowest states are too close to rank with confidence. The spins lie 7.5 Å or more apart and hardly couple, so they would be paramagnetic at all but the lowest temperatures.", "The gap depends on the order: in r²SCAN+U and on the same k-points, another state, with opposed spins and no net moment, has a gap that is 0.07 eV wider.", "The electrons with a U may settle in several states, and this is the lowest that a search found in this cell."]}, "run_times": {"this_property": ["r²SCAN+U single point with electric field gradients (18 atoms, 75 k-points, spin-polarised): 33 s on 16 vCPUs (Intel Xeon).", "r²SCAN+U single point (18 atoms, 75 k-points, spin-polarised): 54 s on 16 vCPUs (Intel Xeon).", "Together these used 23 vCPU-minutes."]}}